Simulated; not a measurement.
{"formula": "Zr3Co2Ir", "space_group": "Cmmm", "property": "relaxed structure and formation energy", "method": {"name": "r²SCAN", "program": "dft", "known_error": "On magnetic metals in our tests, it missed measured formation enthalpies by 0.08 eV per atom and volumes by 2% on average. Its competing phases and elements may have used any of our builds. Put on one zero, their energies agreed within 0.13 meV per atom in nine of ten, but about one magnetic run in fifty ended in another state."}, "notes": ["A learned potential took the relaxation's first steps, and DFT finished it. No distortion of lower symmetry was looked for, except any that an order of spins or orbitals brings, so the crystal may be unstable against one.", "The values with spin–orbit coupling rest on a further run, with no atom moved and the spins started along c. All the others leave it out.", "The hull is built from a list of measured and predicted phases of these elements, in the same method. Most of those were relaxed by a learned potential and then loosely by DFT, which in a few left the potential's cell as it was.", "In our tests the cohesive energies of 22 transition metals missed by 0.4 eV per atom on average, and a compound carries its elements' errors in proportion.", "The states at the Fermi level are averaged over about 0.1 eV.", "A label such as Zr1 counts that element's sites, in the structure's order.", "The formation energy is relative to ω-Zr (lower in r²SCAN than its usual form), ferromagnetic fcc Co (lower in r²SCAN than its usual form) and fcc Ir.", "Our list of phases has no other structure of this formula, so none was compared.", "r²SCAN puts the magnetic metals Cr, Fe and Co too low in energy beside many of their compounds, so one that has been made can seem unstable, most of all where that element is among its competing phases. In our tests, the formation energies of CoSb, Co₂P, Zr₂Co, HfCo₂, FeGe, FeSi and Cr₃Si lay about 0.1 to 0.2 eV per atom above measured ones, but those of Pt's alloys with Cr or Fe (CrPt₃, FePt, FePt₃ and Fe₃Pt) lay about as far below.", "r²SCAN can give a metal moments that are too large, or that the real one lacks, and can choose the wrong order."], "structure": {"cell": {"a": 4.566, "b": 13.727, "c": 3.265}, "sites": [["Zr", "2a", 0, 0, 0], ["Zr", "4i", 0, 0.3302, 0], ["Co", "4j", 0, 0.1661, 0.5], ["Ir", "2c", 0.5, 0, 0.5]], "relaxed_in": "r²SCAN", "before_relaxation": {"source": "a calculated one from the Alexandria database", "space_group": "Cmmm", "cell": {"a": 4.562, "b": 13.634, "c": 3.289}, "sites": [["Zr", "2a", 0, 0, 0], ["Zr", "4i", 0, 0.3296, 0], ["Co", "4j", 0, 0.1656, 0.5], ["Ir", "2c", 0.5, 0, 0.5]]}}, "values": {"formation_energy_eV_per_atom": -0.546, "energy_above_hull_meV_per_atom": 0, "cohesive_energy_eV_per_atom": 6.15, "band_gap_eV": 0.0, "states_at_fermi_level_per_eV_per_atom": 0.6, "unenhanced_sommerfeld_coefficient_mJ_per_K2_per_mol_of_atoms": 1.42, "density_g_per_cm3": 9.47, "volume_Å3_per_atom": 17.05, "magnetic_order": "ferromagnetic", "kind_of_order_is_decided_in_this_method": true, "net_moment_μB_per_formula_unit": 2.76, "formation_energy_with_spin_orbit_eV_per_atom": -0.545, "band_gap_with_spin_orbit_eV": 0.0, "states_at_fermi_level_with_spin_orbit_per_eV_per_atom": 0.59, "dimensions_of_bonding": 3, "is_polar": false, "nearest_neighbours_Å": {"Zr–Co": 2.78, "Zr–Ir": 2.81}, "neighbours": {"Zr1": "4 Co at 2.80 Å, 4 Ir at 2.81 Å and 6 Zr (4 at 3.26 and 2 at 3.27 Å)", "Zr2": "6 Co (2 at 2.78 and 4 at 2.81 Å), 2 Ir at 2.85 Å and 6 Zr (2 at 3.17, 2 at 3.26 and 2 at 3.27 Å)", "Co": "8 Zr (2 at 2.78, 2 at 2.80 and 4 at 2.81 Å), 2 Ir at 3.23 Å and 4 Co (2 at 3.24 and 2 at 3.27 Å)", "Ir": "8 Zr (4 at 2.81 and 4 at 2.85 Å), 4 Co at 3.23 Å and 2 Ir at 3.27 Å"}, "lowest_mixture_of_other_formulas": [{"formula": "Zr2CoIr", "space_group": "Fm-3m", "share_of_atoms": 0.667, "formation_energy_eV_per_atom": -0.649, "structure_is_by_analogy": true}, {"formula": "ZrCo", "space_group": "Pm-3m", "share_of_atoms": 0.333, "formation_energy_eV_per_atom": -0.318, "structure_is_from": "the Materials Project"}], "energy_above_that_mixture_meV_per_atom": -7}, "run_times": {"relaxation_and_ground_state": ["The learned potential PET-OMat, first guess at the structure, which DFT may not use (6 atoms): 6 s on 4 vCPUs (AMD EPYC).", "r²SCAN single point, 7 runs (6 atoms): from 8 s (105 k-points, spin-polarised) to 34 s (864 k-points, spin-polarised) on 4 vCPUs (AMD EPYC), summing to 2.0 min.", "r²SCAN single point, 13 runs (spin-polarised): from 11 s (12 atoms, 240 k-points, light settings) to 51 s (24 atoms, 216 k-points) on 16 vCPUs (AMD EPYC), summing to 3.9 min.", "r²SCAN relaxation, 5 runs (spin-polarised): from 12 s (6 atoms, 384 k-points, 5 steps) to 57 s (24 atoms, 96 k-points, 5 steps) on 16 vCPUs (AMD EPYC), summing to 2.5 min.", "r²SCAN single point with band energies (6 atoms, 864 k-points, bands at 358 k-points, spin-polarised): 22 s on 16 vCPUs (AMD EPYC).", "r²SCAN single point with density of states (6 atoms, 243 k-points, 1,944-point k-mesh for the density of states, spin-polarised): 9 s on 16 vCPUs (AMD EPYC).", "r²SCAN+SOC single point with density of states (6 atoms, 243 k-points, 1,944-point k-mesh for the density of states): 30 s on 16 vCPUs (AMD EPYC).", "Together these used 2.1 vCPU-hours."]}}